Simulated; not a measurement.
{"formula": "Li2PbGeS4", "space_group": "I-42m", "property": "relaxed structure and formation energy", "method": {"name": "r²SCAN", "program": "dft", "known_error": "On compounds other than oxides and halides in our tests, it missed measured formation enthalpies by 0.06 eV per atom and volumes by 1.6% on average. Its competing phases and elements may have used any of our builds. Put on one zero, their energies agreed within 0.13 meV per atom in nine of ten, but about one magnetic run in fifty ended in another state."}, "notes": ["A learned potential took the relaxation's first steps, and DFT finished it. No distortion of lower symmetry was looked for, except any that an order of spins or orbitals brings, so the crystal may be unstable against one.", "The values with spin–orbit coupling rest on a further run, with no atom moved. All the others leave it out. In our tests on four compounds of Pb, formation energies lay 0.12 eV per atom below measured enthalpies on average without the coupling, and 0.03 below with it.", "The hull is built from a list of measured and predicted phases of these elements, in the same method. Most of those were relaxed by a learned potential and then loosely by DFT, which in a few left the potential's cell as it was.", "Without spin–orbit coupling, which lowers free atoms of Tl, Pb, Bi and Po, the cohesive energy is too high.", "The formation energy is relative to bcc Li, fcc Pb, diamond Ge and orthorhombic S₈.", "Our list of phases has no other structure of this formula, so none was compared.", "The gap in r²SCAN is typically 20 to 30% too narrow, by our tests.", "With spin–orbit coupling a gap in r²SCAN is usually too narrow, so it needn't be nearer the real one than the gap without."], "values": {"formation_energy_eV_per_atom": -0.953, "energy_above_hull_meV_per_atom": 0, "cohesive_energy_eV_per_atom": 3.66, "band_gap_eV": 2.64, "gap_is_direct": false, "least_direct_gap_eV": 2.69, "density_g_per_cm3": 4.18, "volume_Å3_per_atom": 20.93, "magnetic_order": "none", "formation_energy_with_spin_orbit_eV_per_atom": -0.918, "band_gap_with_spin_orbit_eV": 1.75, "least_direct_gap_with_spin_orbit_eV": 1.82, "dimensions_of_bonding": 3, "is_polar": false, "nearest_neighbours_Å": {"Ge–S": 2.22, "Li–S": 2.46, "Pb–S": 3.07}, "neighbours": {"Li": "4 S at 2.46 Å [LiS₄, with angles of 95 and 147°]", "Pb": "8 S (4 at 3.07 and 4 at 3.23 Å) [PbS₈ triangular dodecahedron]", "Ge": "4 S at 2.22 Å [GeS₄ tetrahedron]", "S": "1 Ge at 2.22 Å, 2 Li at 2.46 Å and 2 Pb at 3.07 and 3.23 Å"}, "shortest_distances_of_other_pairs_Å": {"Li–Pb": 3.81, "Li–Ge": 3.81, "Li–Li": 3.94, "Pb–Ge": 3.94}, "lowest_mixture_of_other_formulas": [{"formula": "Li4GeS4", "space_group": "Pnma", "share_of_atoms": 0.562, "formation_energy_eV_per_atom": -1.211, "structure_is_from": "the Materials Project"}, {"formula": "Pb2GeS4", "space_group": "P2_1/c", "share_of_atoms": 0.438, "formation_energy_eV_per_atom": -0.587, "structure_is_from": "the Materials Project"}], "energy_above_that_mixture_meV_per_atom": -14}, "measured": ["Measured at an unlisted temperature: a = 6.522 Å and c = 7.760 Å (Aitken et al., Chemistry of Materials, 2001; COD 4002652). The relaxed volume is 1.5% larger. In the measured cell, the relaxed fractional coordinates put every atom within 0.01 Å of its measured place.", "The measured optical gap is 2.41 eV, reported as an indirect gap, at an unstated temperature, taken here to be of the form with space group I-42m (Aitken et al., Chemistry of Materials, 2001).", "Measured: band gap 2.41 eV (tetragonal).", "Measured: density 4.244 g/cm³ (tetragonal, 173 K, calculated from X-ray cell)."], "structure": {"cell": {"a": 6.523, "c": 7.872}, "sites": [["Li", "4d", 0, 0.5, 0.25], ["Pb", "2a", 0, 0, 0], ["Ge", "2b", 0, 0, 0.5], ["S", "8i", 0.197, 0.197, 0.3388]], "relaxed_in": "r²SCAN", "before_relaxation": {"source": "a measured one from the Crystallography Open Database", "space_group": "I-42m", "cell": {"a": 6.522, "c": 7.76}, "sites": [["Li", "4d", 0, 0.5, 0.25], ["Pb", "2a", 0, 0, 0], ["Ge", "2b", 0, 0, 0.5], ["S", "8i", 0.197, 0.197, 0.3376]]}}, "notes_on_the_results": {"notes": ["Through its 4 S, Li shares edges with 4 Pb, and corners with 4 Li (Li–S–Li 139°) and 4 Ge. Through its 8 S, Pb shares edges with 8 Li and 2 Ge, and corners with 8 Pb and 4 Ge. Through its 4 S, Ge shares edges with 2 Pb, and corners with 8 Li and 4 Pb.", "The relaxed crystal is itself among the listed phases, one from the Materials Project, and the Materials Project or the COD lists a sample in its space group.", "No moments survive from a start with parallel spins.", "The band gap is indirect, from the zone-boundary point k = (0.5, 0, 0.5) to a point near k = (0.29, 0.29, 0.57). The least direct gap lies at a point near k = (0.69, 0, 0.17). Here k is in the reciprocal axes of the conventional cell."]}, "run_times": {"relaxation_and_ground_state": ["The learned potential PET-MAD, first guess at the structure, which DFT may not use (8 atoms): 10 s on 4 vCPUs (Intel Xeon).", "r²SCAN single point, 2 runs (8 atoms): 5 s (45 k-points) and 10 s (75 k-points, spin-polarised) on 4 vCPUs (AMD EPYC).", "r²SCAN relaxation, 2 runs (8 atoms): 11 s (75 k-points, 6 steps) and 21 s (6×6×6 k-mesh, 5 steps) on 4 vCPUs (AMD EPYC).", "r²SCAN single point with band energies, 4 runs (8 atoms, 75 k-points): from 6 s (bands at 11 k-points) to 14 s (bands at 60 k-points) on 4 vCPUs (AMD EPYC), summing to 36 s.", "r²SCAN+SOC single point with band energies (8 atoms, 45 k-points, bands at 11 k-points): 13 s on 4 vCPUs (AMD EPYC).", "r²SCAN+SOC single point with band energies (8 atoms, 45 k-points, with a search for the band edges over many further k-points): 10 s on 16 vCPUs (AMD EPYC).", "Together these used 9.7 vCPU-minutes."]}}